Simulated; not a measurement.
{"formula": "Sr20Ta8O39", "space_group": "P1", "property": "relaxed structure and formation energy", "method": {"name": "r²SCAN", "program": "dft", "known_error": "On oxides and halides in our tests, it missed measured formation enthalpies by 0.07 eV per atom and volumes by 1% on average. Its competing phases and elements may have used any of our builds. Put on one zero, their energies agreed within 0.13 meV per atom in nine of ten, but about one magnetic run in fifty ended in another state."}, "notes": ["The values with spin–orbit coupling rest on a further run, with no atom moved. All the others leave it out.", "The hull is built from a list of measured and predicted phases of these elements, in the same method. Most of those were relaxed by a learned potential and then loosely by DFT, which in a few left the potential's cell as it was.", "In our tests the cohesive energies of 22 transition metals missed by 0.4 eV per atom on average, and a compound carries its elements' errors in proportion.", "The states at the Fermi level are averaged over about 0.1 eV.", "A label such as Sr1 counts that element's sites, in the structure's order.", "The formation energy is relative to fcc Sr (ferromagnetic in r²SCAN, unlike the real metal; the moments lower that metal by about 8 meV per Sr atom), bcc Ta and O₂ molecules.", "Our list of phases has no other structure of this formula, so none was compared."], "caution": "Some of these results are doubtful; see the notes after them.", "structure": {"cell": {"a": 5.878, "b": 5.923, "c": 33.305, "alpha": 93.41, "beta": 90.06, "gamma": 119.64}, "sites": [["Sr", "1a", 0, 0, 0], ["Sr", "1a", -0.0397, -0.074, 0.808], ["Sr", "1a", 0.1015, 0.197, 0.236], ["Sr", "1a", 0.1364, 0.2246, 0.3411], ["Sr", "1a", 0.1957, 0.3756, 0.4499], ["Sr", "1a", 0.2103, 0.4154, 0.6468], ["Sr", "1a", 0.3056, 0.5806, 0.757], ["Sr", "1a", 0.31, 0.6119, 0.8674], ["Sr", "1a", 0.3389, 0.6857, 0.0691], ["Sr", "1a", 0.4428, 0.8846, 0.284], ["Sr", "1a", 0.4484, 0.8537, 0.1791], ["Sr", "1a", 0.5263, 0.0492, 0.5239], ["Sr", "1a", 0.5638, 0.0805, 0.6289], ["Sr", "1a", 0.6189, 0.2435, 0.7384], ["Sr", "1a", 0.6548, 0.3077, 0.9417], ["Sr", "1a", 0.6913, 0.3488, 0.0515], ["Sr", "1a", 0.7605, 0.5188, 0.1614], ["Sr", "1a", 0.786, 0.5579, 0.3581], ["Sr", "1a", 0.8734, 0.7376, 0.572], ["Sr", "1a", 0.8793, 0.7094, 0.467], ["Ta", "1a", -0.0155, -0.042, 0.904], ["Ta", "1a", 0.1286, 0.1046, 0.116], ["Ta", "1a", 0.2028, 0.3926, 0.5482], ["Ta", "1a", 0.3288, 0.6521, 0.9714], ["Ta", "1a", 0.5683, -0.0329, 0.404], ["Ta", "1a", 0.6352, 0.2698, 0.8366], ["Ta", "1a", 0.7759, 0.5416, 0.2599], ["Ta", "1a", 0.9928, 0.8297, 0.692], ["O", "1a", 0.0086, 0.1892, 0.0698], ["O", "1a", 0.0249, 0.5754, 0.0048], ["O", "1a", 0.085, 0.7502, 0.2259], ["O", "1a", 0.1022, 0.6006, 0.5158], ["O", "1a", 0.2043, 0.8499, 0.9371], ["O", "1a", 0.1125, 0.3071, 0.9373], ["O", "1a", 0.2064, 0.2029, 0.7105], ["O", "1a", 0.3031, 0.1828, 0.5821], ["O", "1a", 0.3263, 0.8314, 0.6916], ["O", "1a", 0.3155, 0.1554, 0.872], ["O", "1a", 0.3699, 0.893, 0.4505], ["O", "1a", 0.3493, 0.4811, 0.1319], ["O", "1a", 0.4151, 0.5904, 0.3884], ["O", "1a", 0.435, 0.709, 0.583], ["O", "1a", 0.4443, 0.0417, 0.3575], ["O", "1a", 0.4084, 0.9574, 0.8], ["O", "1a", 0.5179, 0.4731, 0.8071], ["O", "1a", 0.4681, 0.3348, 0.2923], ["O", "1a", 0.4597, 0.1014, 0.1161], ["O", "1a", 0.5016, 0.4643, 0.5113], ["O", "1a", 0.5449, -0.0257, 0.0061], ["O", "1a", 0.4408, 0.4594, 0.006], ["O", "1a", 0.5468, 0.6081, 0.2241], ["O", "1a", 0.6536, 0.7614, 0.9367], ["O", "1a", 0.6906, 0.2244, 0.2251], ["O", "1a", 0.7919, 0.3435, 0.4197], ["O", "1a", 0.7856, 0.7468, 0.7379], ["O", "1a", 0.8362, 0.4528, 0.6762], ["O", "1a", 0.7667, 0.0687, 0.8697], ["O", "1a", 0.8583, 0.6083, 0.8715], ["O", "1a", 0.8567, 0.8591, 0.2955], ["O", "1a", 0.884, 0.9155, 0.6452], ["O", "1a", 0.9077, 0.3265, 0.5839], ["O", "1a", 0.9025, -0.0334, 0.404], ["O", "1a", 0.9311, 0.3521, 0.8], ["O", "1a", 0.9338, 0.0209, 0.1628], ["O", "1a", 0.9661, 0.0758, 0.5124], ["O", "1a", 0.9686, 0.7305, 0.098], ["O", "1a", 1.0035, 0.47, 0.2967]], "relaxed_in": "r²SCAN", "before_relaxation": {"source": "a calculated one from the Materials Project", "space_group": "P1", "cell": {"a": 5.946, "b": 5.999, "c": 33.544, "alpha": 93.48, "beta": 90.04, "gamma": 119.59}, "sites": [["Sr", "1a", 0, 0, 0], ["Sr", "1a", 0.0021, 0.0046, 0.8073], ["Sr", "1a", 0.0913, 0.238, 0.2352], ["Sr", "1a", 0.1208, 0.2613, 0.3402], ["Sr", "1a", 0.1722, 0.4155, 0.4493], ["Sr", "1a", 0.1832, 0.4422, 0.6464], ["Sr", "1a", 0.3103, 0.6189, 0.7564], ["Sr", "1a", 0.3307, 0.6681, 0.8657], ["Sr", "1a", 0.3431, 0.7232, 0.0693], ["Sr", "1a", 0.4306, 0.9211, 0.2834], ["Sr", "1a", 0.4435, 0.8873, 0.1786], ["Sr", "1a", 0.5014, 0.0874, 0.523], ["Sr", "1a", 0.5392, 0.1116, 0.6283], ["Sr", "1a", 0.6133, 0.2787, 0.7378], ["Sr", "1a", 0.6699, 0.3405, 0.9422], ["Sr", "1a", 0.6992, 0.3848, 0.0514], ["Sr", "1a", 0.7556, 0.5551, 0.1607], ["Sr", "1a", 0.7664, 0.5935, 0.3581], ["Sr", "1a", 0.8478, 0.7708, 0.5724], ["Sr", "1a", 0.8581, 0.7479, 0.4671], ["Ta", "1a", 0.0037, 0.0022, 0.9037], ["Ta", "1a", 0.1303, 0.1392, 0.1153], ["Ta", "1a", 0.1768, 0.4272, 0.5477], ["Ta", "1a", 0.3419, 0.6915, 0.9712], ["Ta", "1a", 0.5492, 0.0038, 0.4035], ["Ta", "1a", 0.6508, 0.3134, 0.8362], ["Ta", "1a", 0.7647, 0.5767, 0.2594], ["Ta", "1a", 0.9818, 0.8628, 0.6922], ["O", "1a", 0.0133, 0.2162, 0.0679], ["O", "1a", 0.0359, 0.5812, 0.0051], ["O", "1a", 0.073, 0.7637, 0.2242], ["O", "1a", 0.0821, 0.6446, 0.5167], ["O", "1a", 0.1647, 0.8252, 0.9339], ["O", "1a", 0.1672, 0.3324, 0.9417], ["O", "1a", 0.1977, 0.2355, 0.7098], ["O", "1a", 0.2736, 0.211, 0.5808], ["O", "1a", 0.3116, 0.86, 0.6915], ["O", "1a", 0.3451, 0.1803, 0.8746], ["O", "1a", 0.3462, 0.9276, 0.4497], ["O", "1a", 0.347, 0.5152, 0.1309], ["O", "1a", 0.3961, 0.6279, 0.3879], ["O", "1a", 0.4064, 0.7335, 0.5845], ["O", "1a", 0.431, 0.0793, 0.3565], ["O", "1a", 0.4425, 0.9686, 0.8053], ["O", "1a", 0.4543, 0.4302, 0.8037], ["O", "1a", 0.4577, 0.3862, 0.2927], ["O", "1a", 0.4617, 0.1385, 0.1159], ["O", "1a", 0.4777, 0.503, 0.511], ["O", "1a", 0.4911, 0.0374, 0.0018], ["O", "1a", 0.5308, 0.5956, 0.0098], ["O", "1a", 0.5389, 0.6376, 0.2223], ["O", "1a", 0.6658, 0.8323, 0.9355], ["O", "1a", 0.6691, 0.2471, 0.2268], ["O", "1a", 0.7673, 0.3791, 0.42], ["O", "1a", 0.7899, 0.7826, 0.7398], ["O", "1a", 0.8173, 0.487, 0.6754], ["O", "1a", 0.8345, 0.168, 0.871], ["O", "1a", 0.8447, 0.6718, 0.8657], ["O", "1a", 0.8542, 0.9046, 0.2925], ["O", "1a", 0.867, 0.9493, 0.6457], ["O", "1a", 0.8773, 0.3543, 0.5829], ["O", "1a", 0.8831, 0.0053, 0.4033], ["O", "1a", 0.9279, 0.4024, 0.7966], ["O", "1a", 0.933, 0.0603, 0.1623], ["O", "1a", 0.9419, 0.1195, 0.5105], ["O", "1a", 0.9728, 0.7656, 0.0985], ["O", "1a", 0.9888, 0.5101, 0.2976]]}}, "values": {"formation_energy_eV_per_atom": -3.191, "energy_above_hull_meV_per_atom": 27, "cohesive_energy_eV_per_atom": 6.33, "band_gap_eV": 0.0, "states_at_fermi_level_per_eV_per_atom": 0.07, "unenhanced_sommerfeld_coefficient_mJ_per_K2_per_mol_of_atoms": 0.16, "density_g_per_cm3": 6.32, "volume_Å3_per_atom": 15.0, "magnetic_order": "none", "kind_of_order_is_decided_in_this_method": false, "list_of_orders": [{"order": "parallel spins (0.2 μB on Ta)", "energy_meV_per_magnetic_atom": -30}, {"order": "spins opposed in none of the Ta1–Ta1 pairs at 5.88 Å, none at 5.93 Å and all at 33.31 Å (0.2 μB on Ta)", "energy_meV_per_magnetic_atom": -30}, {"order": "spins opposed in all of the Ta1–Ta1 pairs at 5.88 Å, half at 5.93 Å and none at 33.31 Å (0.2 μB on Ta)", "energy_meV_per_magnetic_atom": -23}, {"order": "no moments", "energy_meV_per_magnetic_atom": 0}], "formation_energy_with_spin_orbit_eV_per_atom": -3.191, "band_gap_with_spin_orbit_eV": 0.0, "states_at_fermi_level_with_spin_orbit_per_eV_per_atom": 0.06, "dimensions_of_bonding": 3, "is_polar": true, "nearest_neighbours_Å": {"Ta–O": 1.87, "Sr–O": 2.38}, "neighbours": {"Sr1": "10 O (7 at 2.51 to 2.73 and 3 at 3.28 to 3.33 Å) and 1 Ta at 3.19 Å [1 more O at 3.68 Å]", "Sr2, Sr3, Sr10, Sr12 and Sr19": "7 O at 2.50 to 2.78 Å [more O from 3.28 Å]", "Sr4, Sr7, Sr11, Sr13, Sr16 and Sr20": "6 O at 2.38 to 2.68 Å", "Sr5 and Sr18": "8 O (7 at 2.48 to 2.72 and 1 at 3.48 to 3.50 Å), 1 Ta at 3.27 Å and 1 Sr at 3.35 Å [1 more O at 3.74 Å]", "Sr6, Sr9, Sr14 and Sr17": "7 O at 2.49 to 2.81 Å", "Sr8 and Sr15": "12 O at 2.65 to 3.25 Å [distorted SrO₁₂ cuboctahedron]", "Ta1": "6 O (2 at 2.05, 3 at 2.06 and 1 at 2.07 Å) [TaO₆ octahedron, angles 85 to 95°]", "Ta2, Ta5 and Ta8": "5 O at 1.87 to 1.98 Å [TaO₅ trigonal bipyramid]", "Ta3, Ta4, Ta6 and Ta7": "6 O at 1.96 to 2.07 Å [TaO₆ octahedron, angles 86 to 93°]", "O1, O7, O12, O13, O26, O27, O28, O32, O36 and O38": "1 Ta at 1.87 to 1.98 Å and 3 Sr at 2.44 to 2.64 Å", "O2, O3, O4, O8, O9, O14, O17, O18, O19, O20, O23, O25, O31, O33, O34, O35, O37 and O39": "1 Ta at 1.96 to 2.03 Å and 4 Sr at 2.38 to 2.92 Å", "O5, O10 and O24": "2 Ta at 2.05 to 2.07 Å (165 to 167° apart) and 4 Sr (3 at 2.69 to 2.87 and 1 at 3.20 to 3.25 Å)", "O6, O29 and O30": "2 Ta at 2.05 to 2.07 Å (163 to 165° apart) and 4 Sr at 2.64 to 3.24 Å", "O11 and O15": "1 Ta at 1.88 Å and 4 Sr (3 at 2.56 to 2.71 and 1 at 3.48 to 3.50 Å)", "O16": "1 Ta at 1.99 Å and 4 Sr (3 at 2.38 to 2.64 and 1 at 2.99 Å)", "O21 and O22": "1 Ta at 1.98 to 1.99 Å and 5 Sr (4 at 2.38 to 2.86 and 1 at 3.28 to 3.29 Å)"}, "shortest_distances_of_other_pairs_Å": {"Sr–Sr": 3.33}, "lowest_mixture_of_other_formulas": [{"formula": "Sr6Ta2O11", "space_group": "P1", "share_of_atoms": 0.681, "formation_energy_eV_per_atom": -3.219, "structure_is_by_analogy": true}, {"formula": "Sr4Ta2O9", "space_group": "P2_1/c", "share_of_atoms": 0.313, "formation_energy_eV_per_atom": -3.276, "structure_is_from": "Alexandria"}, {"formula": "Ta", "space_group": "P-42_1m", "share_of_atoms": 0.006, "formation_energy_eV_per_atom": -0.01, "lies_below_the_elements_reference": true, "structure_is_from": "the Materials Project"}], "energy_above_that_mixture_meV_per_atom": 27}, "notes_on_the_results": {"notes": ["DFT reaches this structure both by itself and after a learned potential has taken the relaxation's first steps. No distortion of lower symmetry was looked for, except any that an order of spins or orbitals brings, so the crystal may be unstable against one.", "The crystal's relaxation moved far from the starting structure.", "Through its 6 to 12 O, each Sr shares faces with 1 to 7 Sr and 0 to 7 Ta, edges with 0 to 6 Sr and 0 to 3 Ta, and corners with 2 to 12 Sr and 0 to 6 Ta. Through its 5 to 6 O, each Ta shares faces with 0 to 8 Sr, edges with 0 to 6 Sr, and corners with 0 to 10 Sr and 0 to 6 Ta (Ta–O–Ta 163 to 167°).", "The magnetic order is undecided, since the lowest states are too close to rank with confidence. One of them has a net moment of 0.6 μB per formula unit, and the values are for another.", "This is the lowest state found from ten collinear starts. The list's distances and energies, per magnetic atom, are from rougher runs with fewer k-points, on the structure relaxed from parallel spins. With the two compared states relaxed and with the full k-points, this state lies 2.3 meV per magnetic atom below parallel spins. The atoms that count as magnetic here are 1/8 of the Ta.", "Without a learned potential's first steps, moments of up to 0.32 μB survive, but gain under 1 meV per atom.", "Its Fermi level lies about 0.6 eV above a gap of about 3.6 eV, with 2 electrons between them for every 67 atoms."]}, "run_times": {"relaxation_and_ground_state": ["The learned potential PET-MAD, first guess at the structure, which DFT may not use (67 atoms): 32 s on 4 vCPUs (Intel Xeon).", "r²SCAN single point, 46 runs: from 28 s (67 atoms, 25 k-points, light settings) to 7.8 min (67 atoms, 120 k-points, spin-polarised) on 16 vCPUs (AMD EPYC), summing to 1.8 h.", "r²SCAN single point, 7 runs (spin-polarised): from 6.2 min (67 atoms, 162 k-points) to 30 min (134 atoms, 90 k-points) on 32 vCPUs, summing to 97 min.", "r²SCAN relaxation, 5 runs: from 3.4 min (67 atoms, 25 k-points, spin-polarised, 7 steps) to 15 min (134 atoms, 24 k-points, spin-polarised, 5 steps) on 16 vCPUs (AMD EPYC), summing to 35 min.", "r²SCAN relaxation (134 atoms, 49 k-points, spin-polarised, 6 steps): 14 min on 32 vCPUs (AMD EPYC).", "r²SCAN relaxation, 2 runs (spin-polarised): 33 min (67 atoms, 56 k-points, 4 steps) and 5.8 h (134 atoms, 24 k-points, 5 steps) on 32 vCPUs.", "r²SCAN single point, out of memory, 4 runs (spin-polarised): from 4 s (67 atoms, 108 k-points) to 5 s (134 atoms, 81 k-points) on 32 vCPUs, summing to 17 s.", "r²SCAN relaxation, out of memory, 2 runs (134 atoms, spin-polarised): 10 s (24 k-points) and 32 s (49 k-points) on 32 vCPUs (AMD EPYC).", "r²SCAN single point with band energies (67 atoms, 56 k-points, bands at 147 k-points): 6.9 min on 16 vCPUs (Intel Xeon).", "r²SCAN single point with density of states (67 atoms, 25 k-points, 200-point k-mesh for the density of states): 3.3 min on 16 vCPUs (AMD EPYC).", "r²SCAN+SOC single point with density of states (67 atoms, 25 k-points, 200-point k-mesh for the density of states): 11 min on 16 vCPUs (AMD EPYC).", "Together these used 308 vCPU-hours."]}}